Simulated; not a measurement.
{"formula": "Ta3W6Mo", "space_group": "P2_1/m", "property": "Bader charges", "method": {"name": "r²SCAN, with Bader's analysis of the density", "program": "our DFT code", "known_error": "In our tests on over 100 crystals, our DFT code's and VASP's mean charges of an element differed by 0.01 e in the median, and by about 0.3 e at most, in perchlorates, where our DFT code's match a calculation with all the electrons."}, "notes": ["Sites are numbered by element in the order of the structure's list, and are given only where an element's atoms differ by 0.05 e or more.", "A Bader charge is not an oxidation state: in a salt it's usually smaller, and in an alloy it also counts how the atoms share the space.", "Our own script averages the atoms' charges, and gives any maximum of the density on a bond between two like atoms of a non-metal or metalloid to those atoms.", "Electrons between the atoms, as in an electride, count as an atom's unless the density has a maximum there.", "The values leave out spin–orbit coupling."], "values": {"mean_charges_e": {"Ta": 0.73, "W": -0.38, "Mo": 0.09}, "charges_of_unlike_sites_e": {"W1": -0.44, "W2": -0.38, "W3": -0.36, "W4": -0.11, "W5": -0.38, "W6": -0.61}, "mean_basin_volumes_Å3": {"Ta": 14.4, "W": 17.6, "Mo": 15.2}}, "structure": {"cell": {"a": 7.845, "b": 4.526, "c": 9.59, "beta": 105.68}, "sites": [["Ta", "2e", 0.0498, 0.25, 0.4001], ["Ta", "2e", 0.2506, 0.25, 1], ["Ta", "2e", 0.8501, 0.25, 0.7999], ["W", "2e", 0.155, 0.25, 0.6989], ["W", "2e", 0.3556, 0.25, 0.3033], ["W", "2e", 0.5473, 0.25, 0.8983], ["W", "2e", 0.6493, 0.25, 0.2003], ["W", "2e", 0.7446, 0.25, 0.4983], ["W", "2e", 0.9477, 0.25, 0.1014], ["Mo", "2e", 0.4502, 0.25, 0.5997]], "relaxed_in": "r²SCAN", "starting_structure": "a calculated one from the Alexandria database"}, "ground_state": {"method": "r²SCAN", "program": "our DFT code", "energy_above_hull_meV_per_atom": 25, "magnetic_order": "none"}, "run_times": {"this_property": ["Our DFT code, r²SCAN single point with Bader charges (20 atoms, 280 k-points): 70 s on 16 vCPUs (Intel Xeon)."]}}